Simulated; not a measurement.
{"formula": "K3Sm2YSe6", "space_group": "C2/m", "property": "relaxed structure and formation energy", "method": {"name": "r²SCAN+rVV10", "program": "our DFT code"}, "notes": ["A learned potential took the relaxation's first steps, and DFT finished it. No distortion of lower symmetry was looked for, except any that an order of spins or orbitals brings, so the crystal may be unstable against one.", "The hull is built from a list of measured and predicted phases of these elements, in the same method. Most of those were relaxed by a learned potential and then loosely by DFT, which in a few left the potential's cell as it was.", "A label such as K1 counts that element's sites, in the structure's order.", "The formation energy is relative to bcc K, rhombohedral Sm, hcp Y (ferromagnetic in r²SCAN+rVV10, unlike the real metal; the moments lower that metal by about 40 meV per Y atom) and trigonal Se.", "Our list of phases has no other structure of this formula, so none was compared.", "Sm is calculated as trivalent, with its 4f electrons held in the core, so their moment and levels are left out. Its PAW file is pslibrary's, regenerated with an added f projector that was set by agreement with VASP.", "Holding 4f in the core leaves false steps in formation energy from one lanthanide to the next. The energy above the hull mostly cancels these steps. A frozen 4f shell overstates the lanthanides' contraction. In our r²SCAN tests against measured cells, insulators' volumes were typically 2% too large with Pr or Nd and 1 to 2% too small with Dy to Tm, against 0.5% too large with Y, La or Lu. Sm's empty 4f level may really lie below the conduction band, and narrow the gap.", "The gap in r²SCAN+rVV10 is usually too narrow, unless a real 4f level lies inside it."], "structure": {"cell": {"a": 7.324, "b": 12.687, "c": 7.946, "beta": 107.9}, "sites": [["K", "2a", 0, 0, 0], ["K", "4g", 0, 0.3323, 0], ["Sm", "4h", 0, 0.1665, 0.5], ["Y", "2d", 0, 0.5, 0.5], ["Se", "4i", 0.2414, 0, 0.7107], ["Se", "8j", 0.2346, 0.3355, 0.7104]], "relaxed_in": "r²SCAN+rVV10", "before_relaxation": {"source": "a calculated one from the Alexandria database", "space_group": "C2/m", "cell": {"a": 7.398, "b": 12.815, "c": 8.082, "beta": 107.76}, "sites": [["K", "2a", 0, 0, 0], ["K", "4g", 0, 0.3326, 0], ["Sm", "4h", 0, 0.1666, 0.5], ["Y", "2d", 0, 0.5, 0.5], ["Se", "4i", 0.2405, 0, 0.7077], ["Se", "8j", 0.2336, 0.3356, 0.7077]]}}, "values": {"formation_energy_eV_per_atom": -2.052, "energy_above_hull_meV_per_atom": 1, "band_gap_eV": 2.2, "gap_is_direct": false, "least_direct_gap_eV": 2.65, "density_g_per_cm3": 4.64, "volume_Å3_per_atom": 29.27, "magnetic_order_without_4f_moments": "none", "dimensions_of_bonding": 3, "is_polar": false, "nearest_neighbours_Å": {"Y–Se": 2.89, "Sm–Se": 2.93, "K–Se": 3.27}, "neighbours": {"K1": "6 Se (4 at 3.27 and 2 at 3.30 Å) [KSe₆ octahedron, angles 79 to 101°]", "K2": "6 Se (4 at 3.27 and 2 at 3.30 Å) [KSe₆ octahedron, angles 79 to 100°]", "Sm": "6 Se at 2.93 Å [SmSe₆ octahedron, angles 86 to 93°]", "Y": "6 Se at 2.89 Å [YSe₆ octahedron]", "Se1": "1 Y at 2.89 Å, 2 Sm at 2.93 Å and 3 K (2 at 3.27 and 1 at 3.30 Å)", "Se2": "1 Y at 2.89 Å, 2 Sm at 2.93 Å and 3 K (2 at 3.27 and 1 at 3.30 Å)"}, "lowest_mixture_of_other_formulas": [{"formula": "KSmSe2", "space_group": "R-3m", "share_of_atoms": 0.667, "formation_energy_eV_per_atom": -2.05, "structure_is_from": "the Materials Project"}, {"formula": "KYSe2", "space_group": "R-3m", "share_of_atoms": 0.333, "formation_energy_eV_per_atom": -2.06, "structure_is_by_analogy": true}], "energy_above_that_mixture_meV_per_atom": 1}, "notes_on_the_results": {"notes": ["Through its 6 Se, Sm shares edges with 3 Sm and 3 Y. Through its 6 Se, Y shares edges with 6 Sm. That count leaves out K.", "No moments survive from a start with parallel spins.", "The band gap is indirect, from Γ to the zone-boundary point k = (0, 1, 0). The least direct gap lies at a point near k = (0, 0.85, 0). Here k is in the reciprocal axes of the conventional cell."], "on_the_method": {"known_error": "On compounds with a large volume per atom in our tests, it missed measured formation enthalpies by 0.06 eV per atom and volumes by 1.7% on average. Its competing phases and elements may have used any of our builds. Put on one zero, their energies agreed within 0.13 meV per atom in nine of ten, but about one magnetic run in fifty ended in another state."}}, "run_times": {"relaxation_and_ground_state": ["The learned potential PET-OMat, first guess at the structure, which DFT may not use (12 atoms): 9 s on 4 vCPUs (AMD EPYC).", "Our DFT code, r²SCAN+rVV10 single point (12 atoms, 24 k-points, spin-polarised): 35 s on 4 vCPUs (Intel Xeon).", "Our DFT code, r²SCAN+rVV10 single point (12 atoms, 108 k-points): 16 s on 16 vCPUs (Intel Xeon).", "Our DFT code, r²SCAN+rVV10 relaxation (12 atoms, 24 k-points, 5 steps): 11 s on 16 vCPUs (Intel Xeon).", "Our DFT code, r²SCAN+rVV10 single point with band energies, 2 runs (12 atoms, 30 k-points): 8 s (bands at 47 k-points) and 15 s (bands at 69 k-points) on 16 vCPUs (Intel Xeon).", "Our DFT code, r²SCAN+rVV10 single point with band energies (12 atoms, 30 k-points, bands at 23 k-points): 30 s on 4 vCPUs (Intel Xeon).", "Together these used 18 vCPU-minutes."]}}